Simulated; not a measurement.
{"formula": "NiMo6Se8", "space_group": "P1", "property": "band gap", "method": {"name": "HSE06, without phonons or spin–orbit coupling", "program": "dft", "known_error": "In our tests HSE06 closed several narrow gaps, of up to 0.3 eV, and an optical one of 0.75 eV. A zero can also be false where the real crystal has a lower symmetry."}, "notes": ["The calculation keeps the crystal's symmetry, so it could miss a gap that needs orbitals or charges to order, or atoms to pair."], "caution": "The crystal's structure or ground state is in some doubt; see the notes after the results.", "structure": {"cell": {"a": 6.771, "b": 6.803, "c": 6.812, "alpha": 88.69, "beta": 89.92, "gamma": 86.05}, "sites": [["Ni", "1a", 0, 0, 0], ["Mo", "1a", 0.0657, 0.9471, 0.3631], ["Mo", "1a", 0.2461, 0.2513, 0.492], ["Mo", "1a", 0.2897, 0.9123, 0.6979], ["Mo", "1a", 0.376, 0.0767, 0.1605], ["Mo", "1a", 0.4204, 0.73, 0.3867], ["Mo", "1a", 0.5957, 0.0433, 0.5088], ["Se", "1a", 0.0544, 0.2899, 0.1598], ["Se", "1a", 0.1039, 0.6249, 0.5591], ["Se", "1a", 0.238, 0.7462, 0.0552], ["Se", "1a", 0.452, 0.2315, 0.8041], ["Se", "1a", 0.5623, 0.3625, 0.3029], ["Se", "1a", 0.6223, 0.7169, 0.698], ["Se", "1a", 0.7203, 0.8812, 0.1814], ["Se", "1a", 0.944, 0.1249, 0.6766]], "relaxed_in": "r²SCAN", "starting_structure": "a calculated one from the Alexandria database"}, "values": {"band_gap_eV": 0.0}, "ground_state": {"method": "r²SCAN", "program": "dft", "energy_above_hull_meV_per_atom": 36, "band_gap_eV": 0.0, "magnetic_order": "none"}, "notes_on_the_results": {"notes": ["The bands touch, cross or nearly do, so any gap is under 0.05 eV.", "The band edges aren't followed once the gap has closed, so how far the bands overlap or have crossed is unknown.", "The remaining notes are on the crystal's structure and ground state.", "The ground state's bands, in r²SCAN, touch or overlap only slightly, and that functional can close a real gap."]}, "run_times": {"this_property": ["HSE06 single point with band energies, 3 runs (15 atoms, 48 k-points): from 52 s (bands at 15 k-points) to 55 s (bands at 14 k-points) on 32 vCPUs (AMD EPYC), summing to 2.7 min.", "HSE06 single point (15 atoms, 48 k-points): 42 s on 32 vCPUs (AMD EPYC).", "Together these used 1.8 vCPU-hours."]}}